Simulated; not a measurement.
{"fragment": "SiH2I2", "formula": "SiH2I2", "covered_by": "Cl*, 12 in the cell, or 8.9 a nm²", "face": "Mo₃Si(110)", "about": "Part of a network of reactions for the thermal atomic layer deposition of Mo3Si on itself. The slab was cut from the crystal at rev-vdW-DF2's lattice (a = 4.891 Å), and is 6.7 Å thick, with its lowest 44% of atoms held and Si outermost. In rev-vdW-DF2 it had the lowest surface energy of 15 endings of 5 low-index faces that aren't polar, each in its smallest cell, at chemical potentials midway between those of the film's equilibria with its two neighbouring solids. In rev-vdW-DF2's tests of this slab with Cl, CO and an adatom, a finer k-mesh than the energies' moved an energy of adsorption by up to 0.008 eV (0.5%), a wider cell (where the site was the same) by 0.005 eV (0.3%), and more held layers by 0.05 eV (3.1%), where the percentages are of those energies' mean size.", "method": "Plane-wave PAW DFT in our DFT code. rev-vdW-DF2 made the structures and vibrations, from starts that learned potentials proposed, and r²SCAN+rVV10, optB88-vdW and RPBE are single points on those structures. optB88-vdW is close kin to rev-vdW-DF2, so their agreement shows little. RPBE has no dispersion, so it binds large fragments too weakly, to the slab and to each other. A star marks what is adsorbed. Energies are electronic, with no zero-point energy unless they say so. PET-MAD ran with D3 dispersion. The slab is Mo48Si24, with its lowest 32 atoms held, in a cell of 1.35 nm² by 27.5 Å, with a dipole correction. Its k-mesh is 2×2 shifted for structures and 3×3 shifted for energies, which are extrapolated from a Gaussian smearing of 0.2 eV. Each energy had a search for lower electronic states. rev-vdW-DF2's also tested for a magnet, and the other methods have spin only where it found one. In a bond or a structure the slab's atoms are marked (s) and the layer's (l), and z is from the slab's highest atom under the layer alone. Atoms count as bonded within 1.22 times the sum of their covalent radii plus 0.1 Å, and hollows of different stacking aren't told apart. Wavenumbers are with the slab held still, so by the reduced mass the stretch of a bond to one of its atoms is too low, by up to about half where that atom is much the lighter. The layer is held still too, so the stretch of a heavy atom's bond to one of its light atoms can be several times too low. The layer's copies are spectators, and whatever the equation names is added to them. Every structure has that same count, which stay whole on the slab but are arranged anew, and its energy is taken against the layer alone, as its own search arranged it, which needn't be the lowest way. What is added can squeeze the spectators into the rest of a small cell, which can cost more than on a wide face at this coverage. Only a metal atom that is added, bare or in a complex, may bond to spectators, and not if one of its ligands is their like. Any other bond to one counts as another species, and so as another step. Whether such a layer would form, or last at a process's temperature, isn't tested here.", "the_layer_alone_in_rev-vdW-DF2": {"copies_by_their_bonds": {"Cl to 1 Mo": 4, "Cl to 1 Si": 4, "Cl to 1 Mo and 1 Si": 4}}, "known_errors": ["Against 9 binding energies of H, O and small molecules on Ru, Rh and Ir, derived from measurements, the mean absolute error was 0.33 eV (29% of the mean size) in rev-vdW-DF2, 0.49 (43%) in r²SCAN+rVV10, 0.33 (29%) in optB88-vdW and 0.29 (25%) in RPBE. In rev-vdW-DF2, all of them were too strong. RPBE's error is mostly that of NH₃ and two alkanes, which it binds too weakly or not at all. In rev-vdW-DF2, 7 differences between them of over 0.2 eV (0.61 on average) were 25% off, and 100% had the right sign. So rev-vdW-DF2 missed our pass mark (0.2 eV and 25%, with differences under 50% off and 85% right in sign). Trends between faces are barely tested. No measured case had a halogen, a precursor or a large ligand, or was on Mo or a compound.", "That check is of clean faces. Among spectators only two values were checked, water's binding among O on Ru and CO's barrier to burning among O on Rh (with 0.44 of a layer, against the measured 0.5), and the mean absolute error was 0.18 eV (20% of the mean size) in rev-vdW-DF2, 0.33 (37%) in r²SCAN+rVV10, 0.18 (21%) in optB88-vdW and 0.27 (30%) in RPBE. These are too few for a pass.", "A lower arrangement may exist. A fragment that is no step's reactant has seldom had such a start.", "Of 161 random states and tops on covered faces, a search twice as long from another seed found one lower by over 0.1 eV for 29 (18%), by 1.12 eV at most, and only a higher one for 25. It found one for 1 of the 2 that had none.", "In 14 random cases with no spin in the narrower cells, VASP's r²SCAN+rVV10 gave the saddles' heights over their two ends within 0.008 eV of this program's on average (1.0% of their mean size), and 0.04 eV at worst."], "search": "The learned potential PET-MAD relaxed 56 starts, and then 48 changes to the lowest. The starts brought the free molecule down onto the layer or into a hole in it, or took its poses from the clean face, so a lower form may lie behind a barrier. Some were set aside, as it broke up (6 starts); it bonded to a spectator (1 start). Another learned potential relaxed the lowest again. DFT relaxed 4 of the proposed structures.", "reaction": "SiH2I2(g) → SiH2I2*", "its_energy_eV": {"covered": {"rev-vdW-DF2": -0.4, "r²SCAN+rVV10": -0.42, "optB88-vdW": -0.55, "RPBE": 0.2, "range": "0.75 eV, 191% of their mean size (0.15 eV without RPBE)", "signs": "differ, but only by RPBE's"}, "clean": {"rev-vdW-DF2": -1.87, "r²SCAN+rVV10": -1.96, "optB88-vdW": -1.75, "RPBE": -0.91}}, "rise_from_the_clean_face_eV": {"rev-vdW-DF2": 1.47, "r²SCAN+rVV10": 1.55, "optB88-vdW": 1.2, "RPBE": 1.11, "range": "0.44 eV, 33% of their mean size (0.35 eV without RPBE)", "signs": "agree"}, "in_rev-vdW-DF2": {"bonded": "it lies clear of the slab", "bonded_on_the_clean_face": "Si to 2 Mo and 2 Si; H to 1 Mo (×2)", "bonds_to_the_slab_Å": "none, and the nearest contact is 4.21 Å", "own_bonds_Å": {"I1–Si2": 2.45, "Si2–H3": 1.49, "Si2–H4": 1.49, "Si2–I5": 2.46}, "bader_charge_e": 0.05, "bader_charges_e": {"I1": -0.5, "Si2": 2.28, "H3": -0.61, "H4": -0.62, "I5": -0.49}, "work_function_eV": {"the_layer_alone": 5.84, "with_it": 5.78}, "wavenumbers_cm-1": "8 16 18 25 26 58 81 311 374 477 638 756 899 2175 2201", "to_the_nearest_spectators_Å": ["H3–Cl(l) 2.89", "I5–Cl(l) 3.98", "I1–Cl(l) 3.98"], "structure_Å": "I1 0.00 0.00 5.05; Si2 1.57 1.88 5.03; H3 2.42 1.77 3.81; H4 2.38 1.83 6.28; I5 0.42 4.05 4.95; Cl(l) 4.57 2.43 2.01; Cl(l) -2.22 4.49 2.00; Cl(l) -1.70 -0.74 1.53"}, "notes": ["SiH2I2* is bound differently on the clean face (Si to 2 Mo and 2 Si; H to 1 Mo (×2)), so the two faces' values are of unlike states."], "doubts": ["Some of these results are doubtful; see the notes after them."], "notes_on_the_results": {"doubts": ["On PET-MAD 7 of 56 starts of SiH2I2* broke up, so it may split where it reaches the slab, as most of those starts put it in a ready hole in the layer. Its state is only the lowest that stayed whole.", "In rev-vdW-DF2 2 of 5 starts of SiH2I2* on the clean face didn't stay as they were. The lowest of those became SiHI2* + H*, 0.04 eV below the given state, which may be short-lived.", "On PET-MAD 36 of 112 starts of SiH2I2* on the clean face broke up, so it may split as it lands. Its state is only the lowest that stayed whole."]}, "run_times": ["a search for a fragment's layers with the learned potential PET-MAD (92 atoms): 3,029 s on 16 vCPUs (AMD EPYC).", "anneals by molecular dynamics, and relaxations with a learned potential, and not DFT (84 atoms): 100 s on one shared H100.", "relaxations with a learned potential, and not DFT, 2 runs (84 to 89 atoms): 2 to 3 s each on one shared H100.", "rev-vdW-DF2 relaxation of a slab in our DFT code, 8 runs (84 to 89 atoms): 75 to 693 s each on 16 vCPUs (AMD EPYC, Intel Xeon).", "rev-vdW-DF2 single point on a slab in our DFT code, with a search for lower electronic states, 4 runs (84 to 89 atoms): 27 to 433 s each on 16 vCPUs (AMD EPYC, Intel Xeon).", "a search for a fragment's poses with the learned potential PET-MAD (77 atoms): 943 s on 16 vCPUs (AMD EPYC).", "a search for a fragment's poses among spectators with the learned potential PET-MAD (89 atoms): 302 s on 16 vCPUs (AMD EPYC).", "r²SCAN+rVV10 single point on a slab in our DFT code, with a search for lower electronic states, 2 runs (84 to 89 atoms): 193 to 223 s each on 16 vCPUs (AMD EPYC).", "optB88-vdW single point on a slab in our DFT code, with a search for lower electronic states, 2 runs (84 to 89 atoms): 58 to 97 s each on 16 vCPUs (AMD EPYC, Intel Xeon).", "RPBE single point on a slab in our DFT code, with a search for lower electronic states, 2 runs (84 to 89 atoms): 50 to 55 s each on 16 vCPUs (AMD EPYC).", "rev-vdW-DF2 force constants of an adsorbate by finite differences in our DFT code (89 atoms): 577 s on 16 vCPUs (AMD EPYC)."]}